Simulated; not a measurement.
{"formula": "BaAu2O4", "space_group": "I4_1/a", "property": "quasiparticle band gap", "method": {"name": "G₀W₀ from r²SCAN, without phonons or spin–orbit coupling, but for the values that name the coupling", "program": "dft", "known_error": "In our tests on 25 oxides such as SnO₂, CaO and LaAlO₃, G₀W₀ from r²SCAN missed 12 measured band gaps by 0.4 eV on average, either way, and lay 0.3 above 13 edges of absorption."}, "notes": ["For the gap with spin–orbit coupling, each band edge is moved as the coupling moves it in r²SCAN.", "Excitons absorb light below this gap: by some tens of meV in a covalent semiconductor, by up to several tenths of an eV in an oxide, and by 1 to 4 eV where molecular ions or separate groups, such as NO₂⁻ or VO₄³⁻, hold them.", "The DFT code gives the quasiparticle levels, and our own scripts extrapolate them in plane waves and k-points and interpolate them onto a denser mesh of k-points.", "Coordinates of k are in the reciprocal axes of the conventional cell."], "structure": {"origin_choice": 2, "cell": {"a": 6.472, "c": 10.27}, "sites": [["Ba", "4a", 0, 0.25, 0.125], ["Au", "8d", 0, 0, 0.5], ["O", "16f", 0.1491, 0.0153, 0.3291]], "relaxed_in": "r²SCAN", "starting_structure": "a measured one from the Crystallography Open Database"}, "values": {"band_gap_eV": 3.16, "gap_type": "indirect, but nearly direct", "valence_top_at": "Γ", "conduction_bottom_at": "near k = (0, 0, 0.5)", "least_direct_gap_eV": 3.19, "least_direct_gap_at": "Γ", "numerical_error_eV": 0.06, "quasiparticle_weight_at_valence_top": 0.74, "quasiparticle_weight_at_conduction_bottom": 0.76, "gap_between_the_same_states_in_r²SCAN_eV": 1.84, "gap_between_the_same_states_with_bare_exchange_eV": 10.8, "band_gap_with_spin_orbit_eV": 3.08, "gap_type_with_spin_orbit": "direct, or nearly so", "conduction_bottom_with_spin_orbit_at": "Γ", "least_direct_gap_with_spin_orbit_eV": 3.08}, "ground_state": {"method": "r²SCAN", "program": "dft", "energy_above_hull_meV_per_atom": 0, "band_gap_eV": 1.84, "band_gap_with_spin_orbit_eV": 1.75, "magnetic_order": "none"}, "notes_on_the_results": {"notes": ["Other k-points, in another valley or along a flat band, lie so near an edge in energy that whether the gap is direct is too close to tell. Taken at face value, the valence band is about as high at a point near k = (0.35, 0.34, 0) as at Γ, and the conduction band is 0.03 eV higher at Γ than at a point near k = (0, 0, 0.5).", "On 32 k-points, with the screening and the empty bands cut off at 100 eV, G₀W₀'s gap is an unconverged 3.06 eV. Extrapolating the mesh, from 16 and 32 points, changes that by 0.00 eV. Extrapolating the basis, by runs with harder PAW files and cutoffs of up to 260 eV on a coarser mesh, and by a remainder that is fitted to higher cutoffs in small cells, changes it by +0.11 eV. An edge lies between the mesh's points, where the correction is interpolated. The numerical error is about ±0.06 eV, mostly from the basis."]}, "run_times": {"this_property": ["G₀W₀@r²SCAN quasiparticle energies with their ground state, 4 runs (14 atoms): from 12 s (4 k-points, 560 bands, 100 eV screening cutoff) to 45 s (4 k-points, 1,107 bands, 165 eV screening cutoff) on 4 vCPUs (AMD EPYC), summing to 1.7 min.", "G₀W₀@r²SCAN quasiparticle energies with their ground state, 2 runs (14 atoms): 16 s (32 k-points, 560 bands, 100 eV screening cutoff) and 39 s (4 k-points, 2,120 bands, 260 eV screening cutoff) on 16 vCPUs (AMD EPYC).", "r²SCAN single point with band energies, 2 runs (14 atoms, 4×4×4 k-mesh): 8 s (bands at 1 k-point) and 9 s (bands at 6 k-points) on 4 vCPUs (AMD EPYC).", "r²SCAN+SOC single point with band energies (14 atoms, 4×4×4 k-mesh, with a search for the band edges over many further k-points): 13 s on 16 vCPUs (AMD EPYC).", "Together these used 26 vCPU-minutes."]}}